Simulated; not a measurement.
{"formula": "C28H46Ni", "space_group": "P-1", "property": "orbital make-up of the electronic states", "method": {"name": "r²SCAN+rVV10, with Löwdin's projections of the states", "program": "our DFT code", "known_error": "In our tests on 61 crystals, our DFT code and VASP agreed within 0.05 eV on a centre and 1 point on a share nine times in ten, but another choice of orbitals often changes a share by 10 to 60% of itself, and typically moves a centre by 0.1 eV, or by 0.3 for an early metal's d and 0.7 for a metal's p."}, "notes": ["Our DFT code projects the states on free atoms' orbitals, made orthogonal by Löwdin's method, and our own script averages over energy, so counts and shares are approximate.", "A shell's centre is the mean energy of the middle 80% of its filled states, over all its element's atoms, and its marks are the means around their 10% and 90% points. Its count includes its share of the bonds, so a formally empty shell has one too.", "Energies are from the valence-band top, and states are counted down to −12 eV, or −17 for C 2p. A shell may have gaps between its marks, so its centre is a mean and needn't be a level. Weight in a distant band can pull a mark far out, and the centre too.", "The shares of the highest filled and the lowest empty state are means over any states that are degenerate with them. Those within 0.3 eV can differ, since a flatter band nearby can outweigh that state.", "The rest of the states lies in shells that aren't named, such as most elements' outer s, or in no orbital, as between the atoms. Most metals' empty p shells aren't projected on, so their neighbours' counts and shares take in part of that weight.", "The remaining notes are on the crystal's structure and ground state.", "Without a U, the gap in r²SCAN+rVV10 of a compound with moments on an open d shell can be several times too narrow.", "r²SCAN+rVV10 can choose the wrong magnetic order, or give one to a crystal that really has none."], "caution": "The crystal's structure or ground state is in some doubt; see the notes after the results.", "structure": {"cell": {"a": 8.406, "b": 8.885, "c": 9.076, "alpha": 82.93, "beta": 81.56, "gamma": 61.96}, "sites": [["Ni", "1a", 0, 0, 0], ["C", "2i", 0.0415, 0.2135, 0.2582], ["C", "2i", 0.0576, 0.6101, 0.6771], ["C", "2i", 0.0752, 0.8062, 0.8409], ["C", "2i", 0.1139, 0.7263, 0.9869], ["C", "2i", 0.1814, 0.8946, 0.8007], ["C", "2i", 0.193, 0.9899, 0.6542], ["C", "2i", 0.2258, 0.1862, 0.1795], ["C", "2i", 0.247, 0.1285, 0.6691], ["C", "2i", 0.2442, 0.7627, 0.0377], ["C", "2i", 0.2847, 0.867, 0.9218], ["C", "2i", 0.2988, 0.5563, 0.2634], ["C", "2i", 0.3186, 0.7104, 0.1874], ["C", "2i", 0.328, 0.8654, 0.5396], ["C", "2i", 0.4835, 0.3263, 0.8248], ["H", "2i", 0.0225, 0.4027, 0.4006], ["H", "2i", 0.0549, 0.6493, 0.0483], ["H", "2i", 0.0647, 0.1173, 0.3516], ["H", "2i", 0.0588, 0.0516, 0.6127], ["H", "2i", 0.0816, 0.51, 0.7668], ["H", "2i", 0.1583, 0.2145, 0.7551], ["H", "2i", 0.1891, 0.5871, 0.6184], ["H", "2i", 0.2102, 0.2793, 0.0847], ["H", "2i", 0.1573, 0.582, 0.2841], ["H", "2i", 0.2417, 0.2039, 0.5635], ["H", "2i", 0.2402, 0.8178, 0.2594], ["H", "2i", 0.3025, 0.0586, 0.1379], ["H", "2i", 0.3053, 0.2024, 0.2556], ["H", "2i", 0.2878, 0.7698, 0.5201], ["H", "2i", 0.3399, 0.933, 0.4329], ["H", "2i", 0.3857, 0.072, 0.699], ["H", "2i", 0.3554, 0.5209, 0.3708], ["H", "2i", 0.3773, 0.9188, 0.925], ["H", "2i", 0.3727, 0.4464, 0.1945], ["H", "2i", 0.3972, 0.4389, 0.8884], ["H", "2i", 0.462, 0.7982, 0.58], ["H", "2i", 0.4376, 0.3512, 0.7137], ["H", "2i", 0.463, 0.2192, 0.8792]], "relaxed_in": "r²SCAN+rVV10", "starting_structure": "a measured one from the Crystallography Open Database"}, "values": {"filled_shells": {"Ni 3d": {"electrons_per_atom": 8.5, "centre_eV": -2.5, "lower_mark_eV": -4.6, "upper_mark_eV": -1.2}, "C 2p": {"electrons_per_atom": 3.2, "centre_eV": -6.43, "lower_mark_eV": -11.3, "upper_mark_eV": -3.6}, "H 1s": {"electrons_per_atom": 0.6, "centre_eV": -6.27, "lower_mark_eV": -9.8, "upper_mark_eV": -4.4}}, "shares_within_0.3_eV_of_the_valence_band_top_percent": {"C 2p": 70, "Ni 3d": 26, "H 1s": 2, "the rest": 2}, "shares_within_0.3_eV_of_the_conduction_band_bottom_percent": {"Ni 3d": 55, "C 2p": 40, "H 1s": 2, "the rest": 3}, "shares_of_the_highest_filled_state_percent": {"C 2p": 70, "Ni 3d": 24, "H 1s": 3, "the rest": 2}, "shares_of_the_lowest_empty_state_percent": {"Ni 3d": 55, "C 2p": 39, "H 1s": 2, "the rest": 3}, "other_spins_edge_below_the_valence_band_top_eV": 1.56, "other_spins_edge_above_the_conduction_band_bottom_eV": 1.56, "top_and_bottom_have_opposite_spins": true}, "ground_state": {"method": "r²SCAN+rVV10", "program": "our DFT code", "energy_above_hull_meV_per_atom": 85, "magnetic_order": "ferromagnetic", "kind_of_order_is_decided_in_this_method": false}, "notes_on_the_results": {"notes": ["The remaining notes are on the crystal's structure and ground state.", "Its volume ends 7% smaller than in the measured structure from which it began. The calculation leaves out thermal and zero-point expansion.", "The magnetic order is undecided, since the lowest states are too close to rank with confidence. The spins lie 8.4 Å or more apart and hardly couple, so they would be paramagnetic at all but the lowest temperatures.", "The gap depends on the order: in r²SCAN+rVV10 and on the same k-points, another state, with opposed spins and no net moment, has a gap that is 0.08 eV wider."]}, "run_times": {"this_property": ["Our DFT code, r²SCAN+rVV10 single point with density of states (75 atoms, 48 k-points, 392-point k-mesh for the density of states, spin-polarised): 5.1 min on 16 vCPUs (AMD EPYC)."]}}